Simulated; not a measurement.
{"formula": "YZrIn6", "space_group": "P4/mmm", "property": "electric field gradients and quadrupole couplings", "method": {"name": "r²SCAN", "program": "dft", "known_error": "In our tests on 74 crystals, 83 quadrupole couplings of various elements lay typically 10% from the measured ones, and within 25% four times in five, though small ones can be far off."}, "notes": ["The gradients are for atoms at rest. Vzz is the tensor's principal value of largest size. A coupling is the size of eQVzz/h, for the isotope's tabulated quadrupole moment Q (Stone, IAEA, INDC(NDS)-0833, 2021). A site's number counts its element's sites in the structure's order.", "Spin–orbit coupling is left out, which can move the gradients at and beside In. In our tests it moved some heavy elements' by next to nothing, and Bi's in Bi₂Se₃ by over half."], "caution": "Some of these results are doubtful; see the notes after them.", "structure": {"cell": {"a": 4.552, "c": 9.045}, "sites": [["Y", "1a", 0, 0, 0], ["Zr", "1b", 0, 0, 0.5], ["In", "1c", 0.5, 0.5, 0], ["In", "1d", 0.5, 0.5, 0.5], ["In", "4i", 0, 0.5, 0.2563]], "relaxed_in": "r²SCAN", "starting_structure": "a calculated one from the Alexandria database"}, "values": {"sites": {"Y": {"Vzz_1e21_V_per_m2": 1.66, "asymmetry": 0.0}, "Zr": {"Vzz_1e21_V_per_m2": -2.3, "asymmetry": 0.0, "isotope": "91Zr", "quadrupole_coupling_size_MHz": 9.79, "highest_NQR_line_MHz": 2.94}, "In1": {"Vzz_1e21_V_per_m2": 11.9, "asymmetry": 0.0, "Vzz_axis": "along c", "isotope": "115In", "quadrupole_coupling_size_MHz": 221, "highest_NQR_line_MHz": 36.9}, "In2": {"Vzz_1e21_V_per_m2": 12.2, "asymmetry": 0.0, "Vzz_axis": "along c", "isotope": "115In", "quadrupole_coupling_size_MHz": 228, "highest_NQR_line_MHz": 38.0}, "In3": {"Vzz_1e21_V_per_m2": 12.2, "asymmetry": 0.05, "Vzz_axis": "at right angles to c", "isotope": "115In", "quadrupole_coupling_size_MHz": 228, "highest_NQR_line_MHz": 38.1}}}, "ground_state": {"method": "r²SCAN", "program": "dft", "energy_above_hull_meV_per_atom": 19, "magnetic_order": "none"}, "notes_on_the_results": {"notes": ["By Löwdin's projections, In1's p orbital along the axis of Vzz holds 0.56 electrons, and the two across it 0.74 each on average; In2's p orbital along the axis of Vzz holds 0.58 electrons, and the two across it 0.75 each on average; In3's p orbital along the axis of Vzz holds 0.57 electrons, and the two across it 0.74 each on average. These counts move charge from anions to cations, so they compare only between sites with like neighbours, and to about 0.03 electron. In our tests an imbalance of under 0.2 electron followed the gradient poorly.", "At Y and Zr, a coarser mesh of k-points may change the gradient by up to a quarter, or by 0.04 × 10²¹ V/m² where it is small."]}, "run_times": {"this_property": ["r²SCAN single point with electric field gradients (8 atoms, 2,028 k-points): 13 s on 16 vCPUs (AMD EPYC).", "r²SCAN single point with electric field gradients (8 atoms, 980 k-points): 21 s on 4 vCPUs (AMD EPYC).", "r²SCAN single point (8 atoms, 486 k-points): 21 s on 4 vCPUs (AMD EPYC).", "Together these used 6.3 vCPU-minutes."]}}